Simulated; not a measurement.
{"formula": "MgZn4O5", "space_group": "P3m1", "property": "point defect", "of": {"defect": "Dy on Zn's site", "site": ["Zn", "1b", "1/3", "2/3", 0.8992]}, "method": {"name": "r²SCAN supercell at one k-point, searched from several starting structures in PBEsol, corrected for its size, and set against HSE06's band edges, with the 4f electrons of Dy held in the core, as many as Dy³⁺ has", "program": "VASP 6.6.1, with our DFT code for the band edges and the permittivity, and pydefect 0.10.1 for the correction", "known_error": "This sort of defect wasn't checked systematically, but donors' levels deeper than 0.1 eV were 0.4 eV from measured ones on average, and anion vacancies' 0.6 eV; any level at which the 4f shell of Dy gains or loses an electron is missing, and so is any charge that needs one; formation energies were 0.5 eV off for Schottky and Frenkel pairs, nearly all in halides, and a like calculation of neutral oxygen vacancies was 0.8 eV off."}, "notes": ["Only the nearest neighbours are listed, so longer bonds may be left out.", "The remaining notes are on the crystal's structure and ground state.", "The gap of an oxide of Zn, Cd, In or tetravalent Sn in r²SCAN is often half the real one."], "caution": "Some of these results are doubtful; see the notes after them.", "values": {"stable_charges": null, "transition_levels": null, "formation_energy_with_fermi_level_at_valence_band_top_eV": null, "formation_energy_with_fermi_level_in_mid_gap_eV": null}, "structure": {"cell": {"a": 3.245, "c": 25.895}, "sites": [["Mg", "1a", 0, 0, 0], ["Mg", "1a", 0, 0, 0.1993], ["Zn", "1a", 0, 0, 0.3981], ["Zn", "1a", 0, 0, 0.5985], ["Zn", "1a", 0, 0, 0.799], ["Zn", "1b", "1/3", "2/3", 0.0984], ["Zn", "1b", "1/3", "2/3", 0.2978], ["Zn", "1b", "1/3", "2/3", 0.4983], ["Zn", "1b", "1/3", "2/3", 0.6988], ["Zn", "1b", "1/3", "2/3", 0.8992], ["O", "1a", 0, 0, 0.1229], ["O", "1a", 0, 0, 0.3215], ["O", "1a", 0, 0, 0.522], ["O", "1a", 0, 0, 0.7224], ["O", "1a", 0, 0, 0.9235], ["O", "1b", "1/3", "2/3", 0.0221], ["O", "1b", "1/3", "2/3", 0.2214], ["O", "1b", "1/3", "2/3", 0.4218], ["O", "1b", "1/3", "2/3", 0.6222], ["O", "1b", "1/3", "2/3", 0.8227]], "relaxed_in": "r²SCAN", "starting_structure": "a calculated one from the Materials Project"}, "ground_state": {"method": "r²SCAN", "program": "our DFT code", "energy_above_hull_meV_per_atom": 22, "magnetic_order": "none"}, "notes_on_the_results": {"notes": ["Charges from +1 to −1 were calculated, in a supercell of 180 atoms whose images lie 9.7 Å apart. There, at one mean-value k-point, away from Γ, VASP relaxed eleven defect structures with PBEsol, and then, with r²SCAN, the best at each charge that the defect held. A relaxation stops, often at its first step in the second functional, once it is predicted to gain under 4 meV more in the first or 8 meV in the second, and that gain is counted. One that runs out of steps may have up to 50 meV left. The size correction (after Kumagai and Oba) uses a static permittivity of 8.1 to 8.7 by axis. Of three sites it is on the one that is lowest at a charge of +1, by 0.05 and 0.18 eV in PBEsol. Its other charges were started only there, and on another site its levels may differ. Of the eight sites that Zn has, only three were calculated.", "The band edges are HSE06's, by our DFT code, 2.7 eV apart. Aligned by the mean electrostatic potential, HSE06's valence-band top lies 0.92 eV below r²SCAN's, and its conduction-band bottom 0.35 eV above r²SCAN's, whose gap is 1.45 eV with the supercell's settings. Unless it is said below, a deep level stays put while those edges move, so its depth changes by that edge's shift.", "The defect's levels aren't settled, since at a charge of −1 a run didn't finish or didn't settle.", "The study goes on without counting those runs of the defect, so none of the numbers below is settled. That leaves no calculated state at a charge of −1, though one there may be stable. It may lie far lower, so any formation energy below may be far too high, and any charge beyond those that were calculated is a guess. As the Fermi level rises through the gap, the defect's charge goes from +1 to 0. (+1/0) is shallow: no deeper state of its electron was found, and a hydrogen-like model with a calculated band mass of 0.27 free-electron masses binds it by roughly 0.054 eV.", "At a charge of +1, it has 4 O at 2.13 Å, where Zn had 4 O at 1.98 Å.", "Formation energy, not settled: −0.19 eV with the Fermi level in mid-gap (−1.55 eV at the valence-band top and 1.12 eV at the conduction-band bottom), under the conditions of growth that favour the defect most, with chemical potentials, counted from the elements at 0 K, of −4.87 eV for Dy and 0.00 eV for Zn, in equilibrium with elemental Zn, solid ZnO from the Materials Project and solid Dy₂O₃ from the Materials Project. Where the energy is below zero, the defect would form until it had moved the Fermi level. These energies put the crystal 22 meV per atom above its competing phases of other formulas, which is within the functional's error, so it is taken as level with them, which narrows the chemical potentials' range or fixes them.", "At a charge of −1 at least one starting structure didn't settle, or rearranged the whole cell, and is left out. The 4f electrons of Dy are held in the core, so any band edge, level or trapping that they would bring is left out. At a charge of −1 the extra electrons spread widely from each of the search's usual starting structures that settled in PBEsol, whose conduction band lies too low. So three distorted starting structures were relaxed again at a k-point where that band lies 0.95 eV higher. None gave a settled structure with those electrons localised in the gap. A DX centre isn't ruled out."]}, "run_times": {"this_property": ["Our DFT code, r²SCAN single point (20 atoms, 49 k-points): 9 s on 4 vCPUs (AMD EPYC).", "Our DFT code, HSE06 single point (20 atoms, 144 k-points): 2.2 min on 16 vCPUs (AMD EPYC).", "Our DFT code, r²SCAN single point with band energies (20 atoms, 144 k-points, bands at 4 k-points): 19 s on 4 vCPUs (AMD EPYC).", "Our DFT code, r²SCAN DFPT Γ-point phonons, permittivity and Born charges with their ground state (20 atoms, 144 k-points, further k-points of its own for the field's response): 92 s on 16 vCPUs (AMD EPYC).", "pydefect, finite-size charge corrections, 9 runs: 2 to 4 s each on 4 vCPUs (Intel Xeon), summing to 27 s.", "Its runs, timed or not, include those on the perfect crystal, and any on an element, but not those behind its hull of competing phases."]}}